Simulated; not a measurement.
{"formula": "Zr3Co2Zn", "space_group": "P4/mmm", "property": "relaxed structure and formation energy", "method": {"name": "r²SCAN", "program": "dft", "known_error": "On magnetic metals in our tests, it missed measured formation enthalpies by 0.08 eV per atom and volumes by 2% on average. Its competing phases and elements may have used any of our builds. Put on one zero, their energies agreed within 0.13 meV per atom in nine of ten, but about one magnetic run in fifty ended in another state."}, "notes": ["A learned potential took the relaxation's first steps, and DFT finished it. No distortion of lower symmetry was looked for, except any that an order of spins or orbitals brings, so the crystal may be unstable against one.", "The hull is built from a list of measured and predicted phases of these elements, in the same method. Most of those were relaxed by a learned potential and then loosely by DFT, which in a few left the potential's cell as it was.", "In our tests the cohesive energies of 22 transition metals missed by 0.4 eV per atom on average, and a compound carries its elements' errors in proportion.", "The states at the Fermi level are averaged over about 0.1 eV.", "A label such as Zr1 counts that element's sites, in the structure's order.", "The formation energy is relative to ω-Zr (lower in r²SCAN than its usual form), ferromagnetic fcc Co (lower in r²SCAN than its usual form) and hcp Zn.", "Our list of phases has no other structure of this formula, so none was compared.", "r²SCAN puts the magnetic metals Cr, Fe and Co too low in energy beside many of their compounds, so one that has been made can seem unstable, most of all where that element is among its competing phases. In our tests, the formation energies of CoSb, Co₂P, Zr₂Co, HfCo₂, FeGe, FeSi and Cr₃Si lay about 0.1 to 0.2 eV per atom above measured ones, but those of Pt's alloys with Cr or Fe (CrPt₃, FePt, FePt₃ and Fe₃Pt) lay about as far below.", "r²SCAN can give a metal moments that are too large, or that the real one lacks, and can choose the wrong order."], "values": {"formation_energy_eV_per_atom": -0.309, "energy_above_hull_meV_per_atom": 10, "cohesive_energy_eV_per_atom": 4.98, "band_gap_eV": 0.0, "states_at_fermi_level_per_eV_per_atom": 0.43, "unenhanced_sommerfeld_coefficient_mJ_per_K2_per_mol_of_atoms": 1.01, "density_g_per_cm3": 7.37, "volume_Å3_per_atom": 17.16, "magnetic_order": "antiferromagnetic", "kind_of_order_is_decided_in_this_method": true, "net_moment_μB_per_formula_unit": 0.0, "dimensions_of_bonding": 3, "is_polar": false, "nearest_neighbours_Å": {"Zr–Co": 2.78, "Zr–Zn": 2.87}, "neighbours": {"Zr1": "8 Co at 2.80 Å and 6 Zr (2 at 3.20 and 4 at 3.23 Å)", "Zr2": "4 Co at 2.78 Å, 4 Zn at 2.87 Å and 6 Zr (1 at 3.20, 4 at 3.23 and 1 at 3.47 Å)", "Co": "8 Zr (4 at 2.78 and 4 at 2.80 Å), 5 Co (4 at 3.23 and 1 at 3.24 Å) and 1 Zn at 3.32 Å", "Zn": "8 Zr at 2.87 Å, 4 Zn at 3.23 Å and 2 Co at 3.32 Å"}, "lowest_mixture_of_other_formulas": [{"formula": "ZrCo", "space_group": "Pm-3m", "share_of_atoms": 0.667, "formation_energy_eV_per_atom": -0.318, "structure_is_from": "the Materials Project"}, {"formula": "ZrZn", "space_group": "Pm-3m", "share_of_atoms": 0.333, "formation_energy_eV_per_atom": -0.322, "structure_is_from": "the Materials Project"}], "energy_above_that_mixture_meV_per_atom": 10}, "structure": {"cell": {"a": 3.229, "c": 9.872}, "sites": [["Zr", "1a", 0, 0, 0], ["Zr", "2g", 0, 0, 0.324], ["Co", "2h", 0.5, 0.5, 0.1642], ["Zn", "1d", 0.5, 0.5, 0.5]], "relaxed_in": "r²SCAN", "before_relaxation": {"source": "a calculated one from the Alexandria database", "space_group": "P4/mmm", "cell": {"a": 3.249, "c": 9.669}, "sites": [["Zr", "1a", 0, 0, 0], ["Zr", "2g", 0, 0, 0.3196], ["Co", "2h", 0.5, 0.5, 0.161], ["Zn", "1d", 0.5, 0.5, 0.5]]}}, "run_times": {"relaxation_and_ground_state": ["The learned potential PET-OMat, first guess at the structure, which DFT may not use (6 atoms): 10 s on 4 vCPUs (AMD EPYC).", "r²SCAN single point, 15 runs: from 7 s (6 atoms, 432 k-points, light settings) to 55 s (12 atoms, 242 k-points, spin-polarised, light settings) on 4 vCPUs, summing to 4.9 min.", "r²SCAN single point, 7 runs (spin-polarised): from 9 s (12 atoms, 216 k-points, light settings) to 45 s (24 atoms, 216 k-points) on 16 vCPUs (AMD EPYC), summing to 2.2 min.", "r²SCAN relaxation, 3 runs (spin-polarised): from 8 s (6 atoms, 384 k-points, 6 steps) to 55 s (24 atoms, 96 k-points, 5 steps) on 16 vCPUs (AMD EPYC), summing to 80 s.", "r²SCAN single point with band energies (12 atoms, 484 k-points, bands at 126 k-points, spin-polarised): 18 s on 16 vCPUs (AMD EPYC).", "Together these used 82 vCPU-minutes."]}}